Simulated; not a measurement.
{"formula": "Rh2FeSn", "space_group": "I4/mmm", "property": "relaxed structure and ground state", "method": {"name": "revPBE", "program": "dft", "in_general": "The crystal is relaxed with density functional theory in a plane-wave PAW code, using revPBE, a GGA functional, with spin. DFT starts from a learned potential's guess (PET-MAD or PET-OMat) where that lies near the starting structure, and from the starting structure too where the guess goes far. A few collinear magnetic orders are tried wherever a moment survives, and the relaxation keeps the starting symmetry unless such an order lowers it. All this is at 0 K, for perfectly ordered crystals, without zero-point energy, spin–orbit coupling, a Hubbard U or long-range dispersion forces."}, "values": {"volume_Å3_per_atom": 15.5, "density_g_per_cm3": 10.19, "formation_energy_eV_per_atom": -0.29, "band_gap_eV": 0.0, "magnetic_order": "ferromagnetic", "net_spin_moment_μB_per_formula_unit": 3.98, "largest_atomic_spin_moment_μB": 3.21}, "structure": {"cell": {"a": 4.176, "c": 7.11}, "sites": [["Rh", "4d", 0, 0.5, 0.25], ["Fe", "2a", 0, 0, 0], ["Sn", "2b", 0, 0, 0.5]], "relaxed_in": "revPBE", "starting_structure": "a calculated one from the Materials Project", "before_relaxation": {"space_group": "I4/mmm", "cell": {"a": 4.131, "c": 7.022}, "sites": [["Rh", "4d", 0, 0.5, 0.25], ["Fe", "2a", 0, 0, 0], ["Sn", "2b", 0, 0, 0.5]]}}, "notes_on_the_results": {"notes": ["Relaxed Rh₂FeSn: space group I4/mmm, 4 atoms in the primitive cell, 15.50 Å³ per atom, 10.19 g/cm³", "Neighbours: Rh has 4 Fe at 2.74 Å, 4 Sn at 2.74 Å and 4 Rh at 2.95 Å [cuboctahedron]. Fe has 8 Rh at 2.74 Å and 4 Sn at 2.95 Å [cuboctahedron]. Sn has 8 Rh at 2.74 Å and 4 Fe at 2.95 Å [cuboctahedron].", "Formation energy: −0.290 eV per atom, from fcc Rh (space group Fm-3m), ferromagnetic bcc Fe (space group Im-3m) and grey Sn (space group Fd-3m).", "Magnetism: ferromagnetic, with a net moment of 3.98 μB per formula unit (μ₀M = 0.748 T). The moments within atomic spheres, whose radii are about 0.4 of each atom's shortest bond and so grow with it, are Rh 0.40, Fe 3.21 μB.", "This is the lowest state found from ten collinear starts. On the structure relaxed from parallel spins, rougher runs with fewer k-points give the states these energies in meV per Fe, by the share of Fe–Fe pairs that are opposed: parallel, 0; none at 4.18 Å, half at 4.62 Å and all at 7.11 Å, +44; half at 4.18 Å, 1/4 at 4.62 Å and none at 7.11 Å, +55; all at 4.18 Å, half at 4.62 Å and all at 7.11 Å, +62. With each relaxed and with the full k-points, the best other state of short period (all at 4.18 Å, half at 4.62 Å and none at 7.11 Å) lies 82 meV per Fe higher. An order that turns over less often, as with two layers up and two down, or unevenly, as with one spin in four, lies closer to parallel spins, at +44 meV per Fe in the rougher runs, but isn't counted as the best other state. At least one more order whose period is longer than the shortest in its direction lies closer too, and isn't counted either. The list leaves out further states, from +86 up.", "Band gap (revPBE): none, so it is a metal. The density of states at the Fermi level, averaged over about 0.1 eV, is 0.50 per eV per atom. Its spin polarisation is 43%, in favour of the minority spin."]}, "run_times": {"this_calculation": ["revPBE single point, 13 runs: from 4 s (4 atoms, 600 k-points, light settings) to 71 s (16 atoms, 180 k-points, spin-polarised, light settings) on 4 vCPUs, summing to 4.5 min.", "revPBE relaxation (4 atoms, 600 k-points, spin-polarised, 5 steps): 13 s on 4 vCPUs (AMD EPYC).", "revPBE relaxation, 2 runs (spin-polarised): 12 s (4 atoms, 3,456 k-points, 4 steps) and 15 s (8 atoms, 320 k-points, 5 steps) on 16 vCPUs.", "revPBE single point (4 atoms, 600 k-points, spin-polarised, light settings): 6 s on 4 vCPUs (AMD EPYC).", "revPBE single point with band energies (4 atoms, 3,456 k-points, bands at 301 k-points, spin-polarised): 19 s on 4 vCPUs (AMD EPYC).", "Together these used 28 vCPU-minutes."]}}